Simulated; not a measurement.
{"formula": "Ca3PuN4", "space_group": "C2/m", "property": "effective masses", "method": {"name": "r²SCAN without spin–orbit coupling or phonons, as the bare bands' conductivity masses, averaged over each edge's carriers at 300 K", "program": "The DFT code and BoltzTraP2 26.3.1", "known_error": "We have no test on magnets or on f bands, whose masses depend strongly on the functional."}, "notes": ["A carrier's mass is the harmonic mean over directions.", "The distance to the next band is the least at one k-point, among the states within 0.1 eV of the edge.", "A density-of-states mass is that of one band with both spins which would hold as many carriers.", "The moments are held in their order, which a real crystal may have lost at 300 K. Another order, even of nearly the same energy, can halve or double a heavy mass.", "Values are capped at 50 mₑ. A heavier mass is only rough, and the interpolation's noise can make it far too light.", "In reality an actinide's 5f bands are much changed by spin–orbit coupling and by correlation, which are left out, so the figures for any edge that is made of them are only a rough guide.", "Coordinates of k are in the reciprocal axes of the conventional cell.", "The remaining notes are on the crystal's structure and ground state.", "A partly filled 5f shell has several states in r²SCAN, and a calculation can end in one that is up to 0.1 eV per atom above the lowest, with another gap and another ranking of the magnetic orders. An order of the 5f electrons can distort a crystal far more here than it really does: in our tests it strained a cubic one by 3.5%.", "r²SCAN puts the filled 5f levels of plutonium too high and the empty ones too low, so the real gap may be much wider than r²SCAN's.", "With spin–orbit coupling a gap in r²SCAN is usually too narrow, so it needn't be nearer the real one than the gap without.", "r²SCAN can choose the wrong magnetic order, or give one to a crystal that really has none."], "caution": "Some of these results are doubtful; see the notes after them.", "values": {"electron_mass_mₑ": 2.8, "electron_masses_by_direction_mₑ": {"along b": 1.1, "along c": 6.9, "normal to the bc plane": "over 50"}, "electron_density_of_states_mass_mₑ": 5.4, "effective_density_of_conduction_states_at_300_K_per_cm3": 3.1e+20, "conduction_bottom_at": "zone-boundary point k = (0.5, 0.5, −0.5)", "distance_to_the_next_conduction_band_of_its_spin_eV": 0.0, "distance_to_the_conduction_bottom_of_the_other_spin_eV": 0.29, "hole_mass_mₑ": 1.5, "hole_masses_by_direction_mₑ": {"along b": 0.52, "at 8° from [10−1]": 42, "along [101]": "over 50"}, "hole_density_of_states_mass_mₑ": 3.3, "effective_density_of_valence_states_at_300_K_per_cm3": 1.5e+20, "valence_top_at": "Γ", "distance_to_the_next_valence_band_of_its_spin_eV": 0.02, "distance_to_the_valence_top_of_the_other_spin_eV": 0.59}, "structure": {"cell": {"a": 10.912, "b": 4.904, "c": 9.748, "beta": 116.52}, "sites": [["Ca", "4i", 0.2505, 0, 0.3778], ["Ca", "4i", 0.2517, 0, 0.8734], ["Ca", "4i", 0.4947, 0, 0.2482], ["Pu", "2a", 0, 0, 0], ["Pu", "2c", 0, 0, 0.5], ["N", "2b", 0, 0.5, 0], ["N", "2d", 0, 0.5, 0.5], ["N", "4i", 0, 0, 0.2789], ["N", "4i", 0.2013, 0, 0.6003], ["N", "4i", 0.2033, 0, 0.1021]], "relaxed_in": "r²SCAN", "starting_structure": "a calculated one, made by putting other elements into a structure from the Materials Project or the Crystallography Open Database and relaxing it with the learned potential PET-OMat"}, "ground_state": {"method": "r²SCAN", "program": "dft", "energy_above_hull_meV_per_atom": 0, "magnetic_order": "ferrimagnetic"}, "notes_on_the_results": {"notes": ["Spin–orbit coupling, which is left out, takes much of r²SCAN's gap, so the real masses may be far from these, and even several times lighter.", "Electrons, whose edge lies at the zone-boundary point k = (0.5, 0.5, −0.5): 1.08 mₑ along b, 6.92 along c and 130 normal to the bc plane, with a harmonic mean of 2.77. Their density-of-states mass, that of one band with both spins which would hold as many carriers as all their valleys do, is 5.40 mₑ. At the edge's own wavevector, the next band of its spin lies 0.03 eV higher. Among the states within 0.1 eV of the edge, that vertical distance falls to zero. The other spin's edge lies about 0.29 eV higher.", "Holes, whose edge lies at Γ: 0.52 mₑ along b, 42.5 at 8° from [10−1] and 65 along [101], with a harmonic mean of 1.52. Their density-of-states mass, that of one band with both spins which would hold as many carriers as all their valleys do, is 3.30 mₑ. At the edge's own wavevector, the next band of its spin lies 0.21 eV lower. Among the states within 0.1 eV of the edge, that vertical distance falls to about 0.02 eV. The other spin's edge lies about 0.59 eV lower.", "The gap of these bands, 0.28 eV, is well under HSE06's, 0.96, so their edges may be other states than the real ones, or have other shapes.", "The remaining notes are on the crystal's structure and ground state.", "The crystal's relaxation began in space group I4/mmm with 8 atoms in the primitive cell, and didn't keep that symmetry.", "The ground state's moments on plutonium are the spins alone, without the orbital moments that spin–orbit coupling brings. The real moments on plutonium, and their order, may be quite different, or they may vanish."]}, "run_times": {"this_property": ["r²SCAN single point with band energies, 5 runs (16 atoms, 192 k-points, spin-polarised): from 67 s (bands at 69 k-points) to 4.7 min (bands at 320 k-points) on 16 vCPUs (Intel Xeon), summing to 11 min.", "BoltzTraP2, band interpolation and Boltzmann transport (16 atoms, 6 bands, 584 irreducible k-points): 6 s on 4 vCPUs (AMD EPYC).", "Together these used 2.8 vCPU-hours."]}}